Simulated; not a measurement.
{"material": "amorphous Si₈₄Al₁₆ oxynitride with 59% N", "nominal_atomic_percent": {"Al": 6.44, "N": 35.23, "O": 24.49, "Si": 33.84}, "how_its_cells_were_made": "The learned potential PET-MAD-S 1.6 cooled 6 melts of about 98 atoms (starting temperature 3900 to 4100 K) at 86 to 91 K/ps, with its pressure corrected to DFT's, to 45% of their starting temperature, and then to 300 K in a few ps. VASP, in r²SCAN+rVV10 without spin, then relaxed each glass's atoms and volume at 0 K. Springs kept the hot anions from pairing. So fast a quench leaves more disorder than a real glass has, and the composition may really crystallise or unmix.", "cell": "Number 6 of 6. One cell's values scatter about the glass's.", "atoms_in_the_cell": {"Al": 6, "N": 34, "O": 24, "Si": 33}, "structure": {"method": "A learned potential's quench, last relaxed in r²SCAN+rVV10 by our DFT code.", "cubic_cell_side_angstrom": 10.252, "positions_angstrom": {"Al": [[6.65, 6.81, 9.07], [5.72, 5.17, 0.96], [1.31, 6.87, 5.05], [0.03, 3.48, 9.08], [6.93, 6.84, 4.41], [10.19, 3.88, 4.88]], "N": [[5.7, 3.94, 9.43], [7.13, 5.05, 4.53], [4.04, 1.34, 9.22], [7.98, 7.97, 3.48], [7.92, 2.12, 1.04], [6.63, 0.23, 9.81], [8.22, 8.57, 0.95], [3.85, 4.35, 4.57], [1.25, 2.07, 8.49], [1.47, 3.2, 5.7], [1.69, 9.97, 9.12], [2.4, 7.29, 8.44], [9.74, 6.26, 1.76], [6.26, 2.87, 3.27], [2.76, 8.15, 0.89], [6.86, 0.18, 2.43], [8.45, 2.66, 8.72], [6.06, 9.62, 4.88], [2.14, 5.82, 6.24], [9.12, 3.38, 3.34], [7.96, 5.36, 9.57], [1.91, 4.28, 2.46], [8.02, 7.93, 8.58], [9.94, 3.78, 0.67], [10.25, 0.85, 6.74], [4.51, 8.77, 9.0], [5.55, 6.76, 0.26], [0.46, 8.77, 2.58], [9.25, 0.15, 9.37], [8.91, 0.18, 4.18], [3.24, 9.12, 3.83], [3.78, 3.81, 7.33], [5.22, 6.39, 7.81], [2.18, 6.64, 3.24]], "O": [[7.4, 4.85, 1.8], [3.44, 3.61, 0.4], [7.75, 6.64, 6.22], [10.2, 6.99, 7.05], [9.12, 4.2, 6.23], [1.27, 0.63, 4.08], [4.97, 1.89, 5.27], [1.22, 8.57, 5.41], [10.17, 1.2, 1.99], [2.08, 1.64, 0.87], [7.56, 1.27, 6.07], [4.56, 5.16, 2.22], [4.03, 8.38, 6.28], [5.21, 9.05, 1.32], [0.72, 4.97, 8.55], [2.56, 0.61, 6.22], [0.19, 5.59, 4.26], [3.61, 2.32, 2.91], [0.2, 7.97, 9.82], [6.76, 4.35, 7.28], [5.54, 0.37, 7.32], [5.33, 2.05, 1.04], [5.25, 7.19, 4.22], [8.64, 9.07, 6.34]], "Si": [[8.84, 5.11, 0.77], [2.39, 1.2, 9.57], [4.64, 2.71, 10.02], [8.9, 0.34, 5.87], [9.38, 2.6, 1.8], [3.3, 5.2, 3.18], [7.38, 3.94, 8.86], [9.18, 7.86, 2.23], [1.8, 8.35, 9.67], [1.45, 1.8, 6.6], [2.13, 9.83, 5.0], [0.32, 0.53, 8.41], [6.57, 1.77, 2.01], [2.85, 4.28, 6.02], [7.75, 4.96, 6.06], [8.99, 8.71, 9.71], [5.01, 4.73, 7.85], [7.52, 4.0, 3.32], [4.45, 8.02, 0.34], [4.64, 8.58, 4.75], [8.03, 1.32, 9.73], [7.43, 9.59, 3.77], [8.73, 7.68, 7.1], [2.67, 2.92, 1.7], [0.04, 0.12, 3.18], [5.18, 0.08, 8.85], [2.23, 8.28, 2.56], [0.79, 5.56, 2.68], [6.01, 0.78, 5.87], [6.74, 9.51, 1.03], [4.68, 2.9, 4.03], [1.3, 6.17, 7.68], [4.01, 7.64, 7.76]]}}, "density": {"method": "The volume that VASP's r²SCAN+rVV10 gave after the learned potential's quench.", "known_error": "It was 4% from the measured density (root mean square) in 45 oxide glasses and dense films.", "g_per_cm3": 3.0}, "thermal_conductivity": {"method": "Calculated by the harmonic theory of Allen and Feldman, in r²SCAN+rVV10 without spin, by our plane-wave PAW DFT code. That relaxed the cell's atoms again at its volume, to 0.003 eV/Å, and found its force constants by perturbation theory, at 500 eV and Γ. They were interpolated to 4×4×4 wavevectors, with the long-ranged forces of the Born charges. A mode's diffusivity sums its couplings to the others by the heat flux, and we gave that sum's delta function a Gaussian's standard deviation of 1.8 meV, which is four spacings of the lower half of the modes. The modes have Bose–Einstein statistics, and the structure is frozen at every temperature. Anharmonicity, the long free paths of sound waves, any electrons' heat and a film's interfaces are left out.", "known_error": "It usually reads low, and it failed its check on films. For about 55 bulk oxide glasses at room temperature, it gave a median 0.8 of the measured value, and 0.65 to 1.1 for eight in ten. About a quarter of those were measured as diffusivities, which we multiplied by our own heat capacities. For 19 oxide and nitride films the median was 0.8 too, but that range was 0.5 to 1.6, and it predicted the changes between one laboratory's films no better than assuming none. In–Zn and In–Ga–Zn oxides read 0.45 to 0.75, and no oxide of Hf or Zr could be checked. Other temperatures are nearly unchecked, and the cold values can be much lower still, as Si₃N₄'s was at 100 K.", "cautions": ["Some of these results are doubtful; see the notes after them."], "at_300_k_w_per_m_k": 1.31, "along_x_y_and_z_at_300_k_w_per_m_k": [1.37, 1.24, 1.31], "by_temperature_w_per_m_k": {"100 K": 0.488, "150 K": 0.784, "200 K": 1.01, "250 K": 1.18, "300 K": 1.31, "400 K": 1.48, "500 K": 1.59, "600 K": 1.65}, "notes_on_the_results": {"cautions": ["In this cell, halving or doubling the Gaussian changes the value at 100 K by 15%."]}}, "dielectric_response": {"method": "Perturbation theory in r²SCAN+rVV10 by our DFT code, on a shifted 2×2×2 mesh, with the ions' part from the harmonic modes at Γ. One soft mode can dominate that part in a cell.", "known_error": "These weren't themselves checked against measurements. In 356 oxide cells both constants were a median 2% above those of a method in VASP, whose static constant erred by about 25% against measured oxides. That one was 1.6 to 1.8 times too high for five of nine films with much La or Zr, and only 0.4 to 0.6 of the four highest measured constants, those of Nb₂O₅, SrTa₂O₆, LaLuO₃ and a bismuth borate.", "electronic_dielectric_constant": 3.47, "static_dielectric_constant": 7.47, "mean_born_charges_e": {"Al": 2.86, "N": -2.31, "O": -1.94, "Si": 3.27}}, "run_times": ["r²SCAN+rVV10 relaxation, perturbation theory with a field and Allen–Feldman sums in our DFT code (97 atoms): 289 s on 16 vCPUs (AMD EPYC)."]}